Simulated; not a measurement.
{"formula": "Ru5Rh4", "space_group": "I4/mmm", "property": "electric field gradients and quadrupole couplings", "method": {"name": "r²SCAN", "program": "dft", "known_error": "In our tests on 74 crystals, 83 quadrupole couplings of various elements lay typically 10% from the measured ones, and within 25% four times in five, though small ones can be far off."}, "notes": ["The gradients are for atoms at rest. Vzz is the tensor's principal value of largest size. A coupling is the size of eQVzz/h, for the isotope's tabulated quadrupole moment Q (Stone, IAEA, INDC(NDS)-0833, 2021). A site's number counts its element's sites in the structure's order."], "caution": "Some of these results are doubtful; see the notes after them.", "structure": {"cell": {"a": 8.038, "c": 3.791}, "sites": [["Ru", "2a", 0, 0, 0], ["Ru", "8h", 0.3354, 0.3354, 0], ["Rh", "8i", 0.3288, 0, 0]], "relaxed_in": "r²SCAN", "starting_structure": "a calculated one from the Alexandria database"}, "values": {"sites": {"Ru1": {"Vzz_1e21_V_per_m2": 1.13, "asymmetry": 0.0, "Vzz_axis": "along c", "isotope": "101Ru", "quadrupole_coupling_size_MHz": 12.6, "highest_NQR_line_MHz": 3.77}, "Ru2": {"Vzz_1e21_V_per_m2": 0.99, "asymmetry": 0.82, "Vzz_axis": "at right angles to c", "isotope": "101Ru", "quadrupole_coupling_size_MHz": 11.0, "highest_NQR_line_MHz": 2.99}, "Rh": {"Vzz_1e21_V_per_m2": 0.82, "asymmetry": 0.06}}}, "ground_state": {"method": "r²SCAN", "program": "dft", "energy_above_hull_meV_per_atom": 42, "magnetic_order": "none"}, "notes_on_the_results": {"notes": ["At Ru2, a coarser mesh of k-points changes the gradient by 5%.", "By Löwdin's projections, Ru1's d orbitals hold 7.15 electrons, and dxy + dx²−y² − (dxz + dyz)/2 − dz² is 0.00, with z along the axis of Vzz; Ru2's d orbitals hold 7.17 electrons, and dxy + dx²−y² − (dxz + dyz)/2 − dz² is 0.00, with z along the axis of Vzz. These counts move charge from anions to cations, so they compare only between sites with like neighbours, and to about 0.03 electron. A positive imbalance makes Vzz more positive, but uneven p orbitals, which aren't counted, often outweigh it.", "At Rh, a coarser mesh of k-points may change the gradient by up to a quarter, or by 0.04 × 10²¹ V/m² where it is small.", "Where the asymmetry is near 1, Vzz's sign and axis say little."]}, "run_times": {"this_property": ["r²SCAN single point with electric field gradients (9 atoms, 3,000 k-points): 20 s on 16 vCPUs (AMD EPYC).", "r²SCAN single point with electric field gradients (9 atoms, 1,536 k-points): 40 s on 4 vCPUs (AMD EPYC).", "r²SCAN single point (9 atoms, 648 k-points): 20 s on 4 vCPUs (AMD EPYC).", "Together these used 9.3 vCPU-minutes."]}}